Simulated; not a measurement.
{"formula": "TlPtF6", "space_group": "R-3", "property": "refractive index and optical absorption", "method": {"name": "r²SCAN by independent particles, moved to HSE06's gap, without excitons, local fields, phonons or spin–orbit coupling", "program": "dft", "known_error": "In our tests on 54 crystals with direct gaps over 1.2 eV, it missed the refractive index measured below the gap by 3% on average, while Abbe numbers were about a quarter too high, and absorption near the edge was often only half the measured."}, "notes": ["If p, d or f levels of Tl and Pt form a band edge, spin–orbit coupling mixes them, which can brighten a weak or forbidden transition, though not one that parity forbids.", "The onsets share the error of HSE06's gap. We have no test on such crystals, and in our tests on nine compounds of Pd, Pt or Ir without moments, none an oxide, fluoride or chloride, HSE06 missed the measured gap by 0.3 eV on average, either way.", "In our tests on five halides of Tl or Pb, HSE06's gap with the coupling was 0.4 to 1.0 eV narrower than the measured one.", "Coordinates of k are in the reciprocal axes of the conventional cell.", "The remaining notes are on the crystal's structure and ground state.", "In our tests on compounds of Rh, Ir, Pd, Pt or Au with oxygen or a halogen, the gap in r²SCAN was typically 30 to 50% narrower than HSE06's, which may itself be too wide."], "structure": {"cell": {"a": 5.223, "c": 32.563}, "sites": [["Tl", "3a", 0, 0, 0], ["Tl", "3b", 0, 0, 0.5], ["Pt", "6c", 0, 0, 0.2388], ["F", "18f", 0.0157, 0.3606, 0.4635], ["F", "18f", 0.0076, 0.3002, 0.2726]], "relaxed_in": "r²SCAN", "starting_structure": "a guess, made by putting other elements into another crystal's structure, and relaxing or resizing it with learned potentials"}, "values": {"refractive_index_at_long_wavelengths": 1.82, "electronic_permittivity": 3.31, "refractive_index_at_589_nm": 1.94, "refractive_index_at_589_nm_by_polarisation": {"across c": 1.91, "along c": 2.0}, "birefringence_at_long_wavelengths": 0.057, "birefringence_at_589_nm": 0.093, "abbe_number": null, "onset_of_direct_absorption_at_1_per_μm_eV": 2.4, "onset_above_band_gap_eV": 0.12, "onset_of_direct_absorption_at_10_per_μm_eV": 2.86, "direct_absorption_at_589_nm_per_μm": 0, "efficiency_of_an_ideal_solar_cell_0.5_μm_thick_by_direct_absorption_percent": 8.6}, "ground_state": {"method": "r²SCAN", "program": "dft", "energy_above_hull_meV_per_atom": 9, "magnetic_order": "none"}, "notes_on_the_results": {"notes": ["Every transition is moved up by 0.92 eV, which makes the least direct gap 2.40 eV, as in HSE06. The band gap in HSE06 is 2.28 eV, and without phonons nothing is absorbed between the two.", "The transition across r²SCAN's least direct gap, at the zone-boundary point k = (0.5, 0, 0.5), is weak: its Kane energy 2|p|²/m is 0.02 eV, as a mean over polarisations (0.01 across c and 0.03 along c). No transition at that point up to 3.0 eV higher has a mean Kane energy of 1 eV.", "Up to 9 eV, the mean ε₂, smoothed by 0.1 eV, has 7 peaks, of which the lowest in energy and the most prominent are 2.3 at 3.0 eV, 2.1 at 3.7 eV, 4.7 at 7.0 eV and 6.3 at 8.1 eV.", "The mean index doesn't rise from 656 nm to 486, where it is 1.90 and 1.89, so it has no Abbe number.", "Sunlight (AM1.5G) offers 9.3 mA/cm² above the band gap of 2.28 eV, of which a film 500 nm thick on a mirror, with no reflection at its front, absorbs 4.8 by direct transitions. With only the radiative loss of a perfect absorber with that gap, a film's efficiency would be 8.6%."]}, "run_times": {"this_property": ["HSE06 single point with band energies (16 atoms, 50 k-points, bands at 3 k-points): 29 s on 16 vCPUs (AMD EPYC).", "r²SCAN single point with independent-particle optics (16 atoms, 81 k-points, 136 bands, k·p interpolation between the k-points): 37 s on 4 vCPUs (Intel Xeon).", "r²SCAN single point with independent-particle optics (16 atoms, 81 k-points, 1 k-point for the optics, 32 empty bands): 17 s on 4 vCPUs (Intel Xeon).", "Together these used 11 vCPU-minutes."]}}